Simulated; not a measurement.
{"material": "amorphous As₃₅Ge₂₃Ag₅Se₃₇", "nominal_atomic_percent": {"Ag": 5.0, "As": 35.0, "Ge": 23.0, "Se": 37.0}, "how_its_cells_were_made": "The learned potential PET-MAD-S 1.6 cooled 6 melts of about 100 atoms (starting temperature 1000 to 1100 K) at 7.9 to 8.9 K/ps, under 1 GPa and with its pressure corrected to DFT's, to 45% of their starting temperature, and then to 300 K in a few ps. VASP, in r²SCAN+rVV10 without spin, then relaxed each glass's atoms and volume at 0 K. The melts were cooled under a load, which was chosen to bring six trial glasses near their measured densities. So fast a quench leaves more disorder than a real glass has, and the composition may really crystallise or unmix.", "cell": "Number 2 of 6. One cell's values scatter about the glass's.", "atoms_in_the_cell": {"Ag": 5, "As": 35, "Ge": 23, "Se": 37}, "structure": {"method": "A learned potential's quench, last relaxed in r²SCAN+rVV10 by our DFT code.", "cubic_cell_side_angstrom": 13.778, "positions_angstrom": {"Ag": [[5.44, 3.36, 8.01], [13.33, 8.2, 3.25], [13.21, 7.0, 10.59], [3.75, 4.23, 0.51], [7.79, 11.65, 3.03]], "As": [[12.59, 6.07, 13.18], [8.41, 2.54, 11.01], [12.83, 3.77, 0.32], [10.91, 7.12, 0.91], [3.85, 4.2, 5.91], [12.73, 10.4, 10.18], [8.68, 4.71, 2.87], [8.57, 0.18, 0.36], [2.52, 8.25, 9.68], [6.47, 7.75, 11.36], [6.11, 0.7, 0.3], [7.47, 4.16, 4.97], [6.24, 0.31, 5.99], [9.88, 5.79, 11.51], [6.57, 10.08, 0.48], [10.75, 11.28, 0.09], [3.0, 1.34, 7.21], [13.24, 11.58, 0.52], [0.64, 6.92, 0.87], [10.28, 2.84, 2.56], [6.53, 9.3, 4.42], [9.78, 7.81, 5.54], [8.81, 0.8, 2.79], [10.68, 8.97, 13.03], [1.44, 10.44, 10.34], [8.91, 1.71, 8.75], [11.05, 0.51, 11.48], [9.92, 13.32, 9.46], [9.44, 2.55, 0.17], [12.95, 9.08, 12.15], [7.92, 4.87, 10.31], [1.91, 0.66, 5.0], [1.28, 4.53, 1.08], [0.63, 4.24, 3.45], [11.89, 13.15, 5.16]], "Ge": [[13.25, 13.53, 8.63], [8.4, 12.89, 5.33], [3.43, 12.81, 7.96], [1.94, 5.66, 6.31], [6.14, 2.1, 11.99], [5.31, 8.84, 2.29], [10.92, 13.24, 2.86], [1.24, 11.78, 8.28], [5.24, 12.18, 0.68], [0.0, 3.09, 11.95], [7.33, 3.12, 1.44], [2.74, 1.09, 10.72], [6.41, 6.99, 7.5], [2.58, 11.65, 2.64], [5.34, 5.25, 4.18], [6.35, 8.81, 9.14], [11.98, 5.56, 6.79], [2.64, 2.94, 4.17], [1.43, 7.71, 7.55], [9.0, 8.08, 11.34], [8.38, 5.92, 6.49], [8.1, 10.52, 8.96], [3.19, 5.72, 12.04]], "Se": [[8.12, 12.22, 10.65], [12.56, 0.06, 1.21], [5.11, 7.57, 5.54], [9.05, 5.89, 0.03], [5.28, 6.41, 2.02], [1.13, 4.85, 10.76], [1.61, 6.37, 4.01], [13.08, 12.83, 11.06], [9.56, 4.99, 8.39], [5.33, 9.67, 12.24], [0.19, 4.13, 6.7], [0.22, 10.85, 6.37], [1.43, 1.29, 12.69], [10.2, 10.94, 2.42], [12.03, 2.43, 10.37], [9.86, 8.93, 9.31], [2.95, 12.01, 0.13], [3.95, 12.9, 10.36], [8.34, 7.95, 3.6], [5.27, 11.98, 6.69], [6.16, 4.21, 13.24], [1.89, 9.28, 5.81], [6.63, 1.09, 8.29], [4.23, 2.9, 10.66], [13.7, 10.74, 2.71], [11.58, 6.56, 4.47], [4.18, 9.67, 8.67], [8.89, 10.98, 6.79], [4.88, 5.75, 8.78], [13.36, 1.31, 5.04], [4.56, 2.95, 2.75], [5.39, 12.51, 3.03], [12.87, 7.58, 7.97], [1.24, 1.64, 8.85], [3.05, 9.23, 2.64], [2.33, 7.71, 13.21], [10.11, 0.81, 5.96]]}}, "density": {"method": "The volume that VASP's r²SCAN+rVV10 gave after the learned potential's quench.", "known_error": "It was about 4% under the measured density in 32 chalcogenide glasses and films.", "g_per_cm3": 4.92}, "thermal_conductivity": {"method": "Calculated by the harmonic theory of Allen and Feldman, in r²SCAN+rVV10 without spin, by our plane-wave PAW DFT code. That relaxed the cell's atoms again at its volume, to 0.003 eV/Å, and found its force constants by perturbation theory, at 420 eV and Γ. They were interpolated to 4×4×4 wavevectors, with the long-ranged forces of the Born charges. A mode's diffusivity sums its couplings to the others by the heat flux, and we gave that sum's delta function a Gaussian's standard deviation of 0.42 meV, which is four spacings of the lower half of the modes. The modes have Bose–Einstein statistics, and the structure is frozen at every temperature. Anharmonicity, the long free paths of sound waves, any electrons' heat and a film's interfaces are left out.", "known_error": "It usually reads low, and it failed its check on changes. For about 35 chalcogenide glasses and films at room temperature, it gave a median of about 0.75 of the measured value, and 0.6 to 1.15 for eight in ten. Most bulk selenides read about 0.7, as did Ge₂Sb₂Te₅, the best-measured film, while one laboratory's films and two Te-rich glasses mostly read high. It followed the changes among bulk Ge–Ga–Se glasses, but among like tellurides it did worse than assuming none. Other temperatures are unchecked, and many such glasses soften or crystallise below 600 K.", "at_300_k_w_per_m_k": 0.196, "along_x_y_and_z_at_300_k_w_per_m_k": [0.203, 0.194, 0.191], "by_temperature_w_per_m_k": {"100 K": 0.175, "150 K": 0.187, "200 K": 0.192, "250 K": 0.195, "300 K": 0.196, "400 K": 0.197, "500 K": 0.198, "600 K": 0.199}}, "dielectric_response": {"method": "Perturbation theory in r²SCAN+rVV10 by our DFT code, on one shifted k-point, with the ions' part from the harmonic modes at Γ. One soft mode can dominate that part in a cell.", "known_error": "These weren't checked against measurements, and defect levels in a quenched cell's gap can inflate them. In 99 chalcogenide cells the electronic constant was a median 6% above that of a method in VASP, and the static one 9%. In this cell, the program warned that the k-points may be too few for this response.", "electronic_dielectric_constant": 12.4, "static_dielectric_constant": 19.3, "mean_born_charges_e": {"Ag": 0.98, "As": 0.25, "Ge": 1.92, "Se": -1.56}}, "run_times": ["r²SCAN+rVV10 relaxation, perturbation theory with a field and Allen–Feldman sums in our DFT code (100 atoms): 3,254 s on 16 vCPUs (AMD EPYC)."]}